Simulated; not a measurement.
{"formula": "Y4SnCBi", "space_group": "Cmcm", "property": "Bader charges", "method": {"name": "r²SCAN, with Bader's analysis of the density", "program": "our DFT code", "known_error": "In our tests on over 100 crystals, our DFT code's and VASP's mean charges of an element differed by 0.01 e in the median, and by about 0.3 e at most, in perchlorates, where our DFT code's match a calculation with all the electrons."}, "notes": ["Sites are numbered by element in the order of the structure's list, and are given only where an element's atoms differ by 0.05 e or more.", "A Bader charge is not an oxidation state: in a salt it's usually smaller, and in an alloy it also counts how the atoms share the space.", "Our own script averages the atoms' charges, and gives any maximum of the density on a bond between two like atoms of a non-metal or metalloid to those atoms.", "Electrons between the atoms, as in an electride, count as an atom's unless the density has a maximum there.", "The values leave out spin–orbit coupling."], "values": {"mean_charges_e": {"Y": 1.61, "Sn": -2.21, "C": -2.34, "Bi": -1.91}, "charges_of_unlike_sites_e": {"Y1": 1.65, "Y2": 1.63, "Y3": 1.59}, "mean_basin_volumes_Å3": {"Y": 17.5, "Sn": 48.7, "C": 18.4, "Bi": 47.9}}, "structure": {"cell": {"a": 6.814, "b": 15.904, "c": 6.82}, "sites": [["Y", "4c", 0, 0.0906, 0.25], ["Y", "4c", 0, 0.4051, 0.25], ["Y", "8d", 0.25, 0.25, 0], ["Sn", "4c", 0, 0.891, 0.25], ["C", "4c", 0, 0.2496, 0.25], ["Bi", "4c", 0, 0.6058, 0.25]], "relaxed_in": "r²SCAN", "starting_structure": "a calculated one from the Alexandria database"}, "ground_state": {"method": "r²SCAN", "program": "our DFT code", "energy_above_hull_meV_per_atom": 42, "magnetic_order": "none"}, "run_times": {"this_property": ["Our DFT code, r²SCAN single point with Bader charges (14 atoms, 300 k-points): 18 s on 16 vCPUs (Intel Xeon)."]}}